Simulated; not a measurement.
{"formula": "RbOH", "space_group": "Cmc2_1", "property": "band gap under pressure", "method": {"name": "r²SCAN, from cells of slightly less and more volume with the shape and atoms relaxed, at 0 K", "program": "dft", "known_error": "In our tests of r²SCAN on nine mostly stiff crystals without moments, the gap's dE/d ln V was on average 1.0 eV from the measured one and its dE/dP 7 meV per GPa, though a soft crystal's error per GPa can be many times that."}, "notes": ["The remaining notes are on the crystal's structure and ground state.", "The gap in r²SCAN is typically 20 to 30% too narrow, by our tests."], "values": {"gap_slope_with_pressure_meV_per_GPa": 168, "gap_slope_with_log_volume_eV": -4.36, "least_direct_gap_slope_with_log_volume_eV": -4.36, "hydrostatic_bulk_modulus_GPa": 25.9}, "structure": {"cell": {"a": 4.121, "b": 10.845, "c": 4.217}, "sites": [["Rb", "4a", 0, 0.1381, 0], ["O", "4a", 0, 0.3995, 0.0232], ["H", "4a", 0, 0.4656, 0.8678]], "relaxed_in": "r²SCAN", "starting_structure": "a calculated one from the Materials Project"}, "ground_state": {"method": "r²SCAN", "program": "dft", "energy_above_hull_meV_per_atom": 0, "band_gap_eV": 4.33, "magnetic_order": "none"}, "notes_on_the_results": {"notes": ["With 2% less and more volume (steps of 0.02 in ln V), and the shape and atoms relaxed, the pressure changes by +0.54 and −0.49 GPa, which is a bulk modulus of 25.9 GPa. Each 1% of volume changes a by 0.32%, b by 0.42% and c by 0.26%.", "The r²SCAN gap changes by +88 meV when squeezed and by −86 meV when stretched, so dE/d ln V is −4.36 eV and dE/dP is 168.1 meV per GPa.", "The gap stays direct, so the least direct gap has nearly the same slope."]}, "run_times": {"this_property": ["r²SCAN relaxation in a fixed cell, 8 runs (6 atoms, 420 k-points): from 11 s (2 steps) to 16 s (4 steps) on 4 vCPUs (AMD EPYC), summing to 1.9 min.", "r²SCAN single point with band energies, 3 runs (6 atoms, 120 k-points, bands at 63 k-points): 8 s each on 4 vCPUs (AMD EPYC), summing to 24 s.", "Together these used 9.2 vCPU-minutes."]}}